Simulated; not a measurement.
{"formula": "MnIn2Ti2S6", "space_group": "C2/m", "property": "electric field gradients and quadrupole couplings", "method": {"name": "r²SCAN", "program": "dft", "known_error": "In our tests on 74 crystals, none a known magnet or with a U, 83 quadrupole couplings lay typically 10% from the measured ones, but small ones can be far off, and in four salts with nearly degenerate d orbitals Fe's Mössbauer splittings were mostly 1.6 to 3 times too large."}, "notes": ["The gradients are for atoms at rest. Vzz is the tensor's principal value of largest size. A coupling is the size of eQVzz/h, for the isotope's tabulated quadrupole moment Q (Stone, IAEA, INDC(NDS)-0833, 2021). A site's number counts its element's sites in the structure's order.", "Spin–orbit coupling is left out, which can move the gradients at and beside In. In our tests it moved some heavy elements' by next to nothing, and Bi's in Bi₂Se₃ by over half.", "The gradients are those of the magnetic state, whose order, uneven filling of the orbitals or slight distortion can give a site a gradient or an asymmetry that the structure's symmetry forbids. Where it makes a site's atoms differ, the largest is given. An NQR line leaves out the hyperfine field of that order, which would split it.", "The remaining notes are on the crystal's structure and ground state.", "r²SCAN can give a metal moments that are too large, or that the real one lacks, and can choose the wrong order."], "caution": "Some of these results are doubtful; see the notes after them.", "values": {"sites": {"Mn": {"Vzz_1e21_V_per_m2": -1.67, "asymmetry": 0.69, "isotope": "55Mn", "quadrupole_coupling_size_MHz": 13.3, "highest_NQR_line_MHz": 3.72}, "In": {"Vzz_1e21_V_per_m2": -3.88, "asymmetry": 0.32, "Vzz_axis": "at 40° to its shortest bond (to S)", "isotope": "115In", "quadrupole_coupling_size_MHz": 72.5, "highest_NQR_line_MHz": 12.0}, "Ti": {"Vzz_1e21_V_per_m2": -1.36, "asymmetry": 0.82, "isotope": "49Ti", "quadrupole_coupling_size_MHz": 8.09, "highest_NQR_line_MHz": 1.61}, "S1": {"Vzz_1e21_V_per_m2": 1.99, "asymmetry": 0.02, "isotope": "33S", "quadrupole_coupling_size_MHz": 3.34, "highest_NQR_line_MHz": 1.67}, "S2": {"Vzz_1e21_V_per_m2": -2.79, "asymmetry": 0.97, "isotope": "33S", "quadrupole_coupling_size_MHz": 4.69, "highest_NQR_line_MHz": 2.69}}}, "structure": {"cell": {"a": 6.159, "b": 10.712, "c": 7.456, "beta": 105.29}, "sites": [["Mn", "2a", 0, 0, 0], ["In", "4h", 0, 0.1623, 0.5], ["Ti", "4g", 0, 0.3332, 0], ["S", "4i", 0.283, 0, 0.8091], ["S", "8j", 0.2349, 0.1745, 0.1947]], "relaxed_in": "r²SCAN", "starting_structure": "a calculated one from the Alexandria database"}, "ground_state": {"method": "r²SCAN", "program": "dft", "energy_above_hull_meV_per_atom": 100, "magnetic_order": "ferromagnetic", "kind_of_order_is_decided_in_this_method": false}, "notes_on_the_results": {"notes": ["By Löwdin's projections, In's p orbital along the axis of Vzz holds 0.39 electrons, and the two across it 0.34 each on average. These counts move charge from anions to cations, so they compare only between sites with like neighbours, and to about 0.03 electron. In our tests an imbalance of under 0.2 electron followed the gradient poorly.", "At Mn, Ti, S1 and S2, a coarser mesh of k-points may change the gradient by up to a quarter, or by 0.04 × 10²¹ V/m² where it is small.", "Where the asymmetry is near 1, Vzz's sign and axis say little.", "The remaining notes are on the crystal's structure and ground state.", "The magnetic order is undecided, since the lowest states are too close to rank with confidence.", "The ground state's bands, in r²SCAN, touch or overlap only slightly, and that functional can close a real gap."]}, "run_times": {"this_property": ["r²SCAN single point with electric field gradients, 2 runs (11 atoms, spin-polarised): 51 s (384 k-points) and 82 s (900 k-points) on 16 vCPUs (AMD EPYC).", "r²SCAN single point (11 atoms, 360 k-points, spin-polarised): 64 s on 16 vCPUs (AMD EPYC).", "Together these used 53 vCPU-minutes."]}}